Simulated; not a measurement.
{"property": "capture of carriers at a defect's level", "host": "α-quartz SiO₂", "formula": "SiO2", "space_group": "P3_221", "defect": "Al on a site of Si", "symbol": "Al_Si", "level": "(0/-1)", "series": ["Capture at the levels of Al_Si in α-quartz SiO₂", "Capture at the (0/-1) level of Al_Si in α-quartz SiO₂, alone and with a neighbouring defect", "Capture at the (0/-1) level of defects on a site of Si in α-quartz SiO₂", "Capture at the (0/-1) level of Al on a cation's site, in several hosts"], "method": "Every value is calculated by DFT, and not measured, in our plane-wave PAW DFT code. Each is under its method's name: the screened hybrid HSE06; DD-r²SCAN, which is r²SCAN with a share of 1/ε∞ = 0.417 of unscreened exact exchange; the middle-range hybrid HISS; or plain r²SCAN, whose gap is too narrow. The cell has 144 sites, on r²SCAN's lattice, with one mean-value k-point and smooth cutoffs centred on 510 eV (HSE06 and HISS) and 540 eV (DD-r²SCAN and r²SCAN). Each charge's start came from a search of many sites, shapes and spins in r²SCAN and HSE06, on an earlier build. HSE06 relaxed those starts. To find two states that a downhill path joins, one charge's structure is then given the other charge and relaxed. Each method relaxed both states at those spins, and followed each along the line through the minima, with closed shells kept unpolarised. Lower electronic states were searched for at both minima's structures, and not at the other points. The points take a looser SCF tolerance than the default, which moved a test's energy by under 0.2 meV. Where the carrier leaves its orbital on the defect, the difference of the two curves is extended as a straight line. Levels have Kumagai and Oba's correction (Phys. Rev. B 89, 195205), and count from that method's own band edges. The ions beyond the cell are added, as a second vibration that a point charge displaces, to the relaxation energies, Huang–Rhys factors, light, barriers and cross-sections. Cross-sections follow Alkauskas, Yan and Van de Walle (Phys. Rev. B 90, 075202), on each method's anharmonic curves. All take HSE06's electron–phonon coupling with the bands within 26 meV of the edge, uncorrected for the cell's charge, and a point charge's Sommerfeld factor at HSE06's harmonic mean mass. That analysis is by our own code. There is no spin–orbit coupling, dispersion term, vibrational entropy or narrowing of the gap by vibrations.", "lab_check": {"result": "This kind missed most of the marks that were set before it was compared with measurements. Only its levels passed. The figures are HSE06's, mostly for Si, Ge and GaN, and no gate oxide or silicon nitride was checked.", "levels": "Passed in HSE06 and DD-r²SCAN, and missed in the other two. 55 of 57 were found, and missed by 0.13 eV on average (10% of the gap), and by up to 0.67. DD-r²SCAN's missed by 0.13, HISS's by 0.18 and r²SCAN's by 0.28. Differences within a host missed by 0.14 eV, which is 90% of their mean size, though those over 0.2 eV had the right sign in 93% of pairs. The only three in oxides (Ga₂O₃ and ZnO) were all about 0.4 eV too shallow (34 to 71% of their depth). HSE06's gaps of GaN and AlN are 8% too narrow, and the other hybrids' 5 to 16% too wide. Oxides' gaps may be further off.", "relaxation_energies": "Missed. 20 were too large by 0.17 eV on average (53% of the measured mean), as an offset and not a factor, and the other hybrids' were larger still. In GaN about 0.07 eV of that comes from how the measured ones are defined. Changes within a host were good to 28%, and those over 0.1 eV had the right sign in 96% of pairs. Ten phonon energies were 37% too low, largely as they leave out the ions beyond the cell.", "light": "Missed. All 16 energies were too low, by 0.45 eV on average (17%; DD-r²SCAN's missed by 12% and HISS's by 11%) and by up to 1.3 in ZnO, though changes over 0.2 eV within a host all had the right sign. Ten widths in GaN were within 11% on average, but their order was unreliable.", "cross_sections": "Missed badly. 30 of 44 got a value. The 16 that release under three times their relaxation energy were off by a median factor of 10, and by up to 10⁵. The other 14 were off by a median factor of about 6,000, and by up to 10¹⁰ or more, nearly all too low, as were all 7 at attractive centres.", "barriers": "Missed. The cross-sections' own had a value for only 11, which missed by 0.02 eV on average, or as much as their size. Of the 16 classical barriers on the curves, 8 were under 0.1 eV, and the rest were 0.12 to 2.3 eV. So a high barrier or a small cross-section here doesn't show that the real capture is slow."}, "known_error": "A random sample, of 69 levels of 25 defects, was repeated in HSE06 in a cell about twice as large, at one k-point. In gaps over 2 eV the levels moved by 0.3% of the gap on average, the relaxation energies by 1.5% of their mean and the barriers by 5% of theirs. In narrower gaps those were 1.3%, 7% and 27%, the last mostly in a few cases. Cross-sections typically moved under twofold, but at worst by over 10⁵ (in Ge). By the later, fuller set of those repeats, about one in nine distances between the minima, and one in seven Huang–Rhys factors, moved by 10% or more. Searching 26 crossings in all coordinates changed their barriers by about 20% of their mean, and lowered 5 by over 0.1 eV. In a small cell, VASP's HSE06 repeated 172 sums of the two relaxation energies to 0.3% of their mean in the wider gaps, and to 0.5% in the narrower. In one more it ended in another electronic state, and was 55% higher. A barrier that rests on an extended curve is rough. Searching 61 defects again, with three times the random moves, found a lower state at 7 of their 183 stable charges (4%).", "definitions": "Q is the mass-weighted distance along the straight line from the higher charge's minimum (x = 0) to the lower's (x = 1). A charge's relaxation energy is its energy at the other's structure above its own minimum. Its phonon energy is from the cell's curvature along Q about that minimum, and its Huang–Rhys factor counts the phonons in its relaxation. A barrier on the curves is the least classical energy at which the two states meet, with the carrier at its band's edge. Tunnelling or a crossing off the line can make a real activation energy far lower, and a repulsive centre's field adds to it. Marcus's is (released − λ)²/4λ, for the mean relaxation energy λ, where the two are within twofold. A capture is inverted if it releases more than the final charge's relaxation energy. Light's energies are vertical ones, between the level and that band's edge. They're given where they lie in the gap and both charges keep the carrier on the defect, and don't show that it glows. A width is at half height, for a Gaussian. It takes one vibration along the line for all those in the cell, and so is narrower than they would give wherever soft and stiff ones both take part. A cross-section is for direct capture by many phonons alone, into one final structure, and is the coefficient over √(3kT/m), with the density-of-states mass. It leaves out capture through excited or hydrogen-like states, other vibrations, Auger capture and light, so a real one can be far larger. The carrier is taken to be in its band, though many oxides trap holes by themselves. A host's atom between the sites, with an empty site beside it, has sometimes just swung aside by about 1 Å, with its bonds whole. A small v is a vacancy.", "notes_with_values_in_HSE06_unless_they_name_another_method": ["Some of these results are doubtful; see the notes after them."], "band_gap_eV": {"HSE06": 7.82, "DD-r²SCAN": 10.58, "HISS": 8.97, "r²SCAN": 6.61}, "level_above_valence_band_eV": {"HSE06": 1.32, "DD-r²SCAN": 3.06, "HISS": 1.91, "r²SCAN": 0.85}, "distance_between_the_minima_u½Å": {"HSE06": 2.08, "DD-r²SCAN": 2.21, "HISS": 2.22, "r²SCAN": 1.08}, "longest_move_of_an_atom_Å": {"HSE06": 0.18, "DD-r²SCAN": 0.17, "HISS": 0.17, "r²SCAN": 0.06}, "part_of_each_relaxation_energy_from_ions_beyond_the_cell_eV": 0.33, "states": [{"charge": 0, "net_spin_μB": 1, "structure_in_HSE06": "One Al lies on a 4-fold site of Si, with 4 O at 1.69 to 1.85 Å.", "relaxation_is_a_rough_one_from_an_extended_curve_in": "r²SCAN", "relaxation_energy_eV": {"HSE06": 0.75, "DD-r²SCAN": 1.48, "HISS": 1.22, "r²SCAN": 0.55}, "phonon_energy_meV": {"HSE06": 33, "DD-r²SCAN": 44, "HISS": 42, "r²SCAN": 40}, "Huang_Rhys_factor": {"HSE06": 15.0, "DD-r²SCAN": 29.0, "HISS": 24.0, "r²SCAN": 8.1}}, {"charge": -1, "net_spin_μB": 0, "structure_in_HSE06": "One Al lies on a 4-fold site of Si, with 4 O at 1.73 Å.", "relaxation_energy_eV": {"HSE06": 1.32, "DD-r²SCAN": 1.82, "HISS": 1.77, "r²SCAN": 0.62}, "phonon_energy_meV": {"HSE06": 46, "DD-r²SCAN": 55, "HISS": 54, "r²SCAN": 46}, "Huang_Rhys_factor": {"HSE06": 24.0, "DD-r²SCAN": 30.0, "HISS": 29.0, "r²SCAN": 8.9}}], "electron_capture": {"reaction": "Al_Si(0) + e⁻ → Al_Si(-1)", "centre": "neutral", "energy_released_eV": {"HSE06": 6.5, "DD-r²SCAN": 7.52, "HISS": 7.06, "r²SCAN": 5.75}, "barrier_on_the_curves_eV": {"HSE06": "over 2.5", "DD-r²SCAN": "over 2.5", "HISS": "over 2.5", "r²SCAN": "over 2.5"}, "Marcus's_barrier_eV": {"HSE06": "over 2.5", "DD-r²SCAN": "over 2.5", "HISS": "over 2.5", "r²SCAN": "over 2.5"}, "emitted_light_eV": {"HSE06": 5.18, "DD-r²SCAN": 5.71, "HISS": 5.29, "r²SCAN": 5.13}, "its_width_at_0_K_eV": {"HSE06": 0.71, "DD-r²SCAN": 0.79, "HISS": 0.78, "r²SCAN": 0.56}, "absorbed_light_that_frees_the_carrier_eV": {"HSE06": 7.25, "DD-r²SCAN": 9.01, "HISS": 8.28}, "doubts_on_the_cross_section": "In HSE06 the capture releases over three times its relaxation energy, where one vibration gives far too little, and other routes usually take over. The coupling is that of one of several orbitals of nearly the same energy, so the carrier's own may differ.", "direct_multiphonon_cross_section_at_300_K_cm²": {"HSE06": "under 1e-24", "DD-r²SCAN": "under 1e-24", "HISS": "under 1e-24", "r²SCAN": "under 1e-24"}, "in_HSE06": {"coupling_eV_per_u½Å": 0.0017, "coupling_taken_at": "Al_Si(-1)", "Sommerfeld_factor_at_300_K": 1.0}}, "hole_capture": {"reaction": "Al_Si(-1) + h⁺ → Al_Si(0)", "centre": "attractive", "energy_released_eV": {"HSE06": 1.32, "DD-r²SCAN": 3.06, "HISS": 1.91, "r²SCAN": 0.85}, "barrier_rests_on_an_extended_curve_in": "DD-r²SCAN and r²SCAN", "barrier_on_the_curves_eV": {"HISS": "not found, as the level stops moving", "r²SCAN": 0.05}, "Marcus's_barrier_eV": {"HSE06": 0.02, "DD-r²SCAN": 0.3, "HISS": 0.03, "r²SCAN": 0.03}, "emitted_light_eV": {"HSE06": 0.57, "DD-r²SCAN": 1.57, "HISS": 0.69}, "its_width_at_0_K_eV": {"HISS": 0.52}, "absorbed_light_that_frees_the_carrier_eV": {"HSE06": 2.64, "DD-r²SCAN": 4.88, "HISS": 3.68, "r²SCAN": 1.48}, "doubts_on_the_cross_section": "With the coupling at Al_Si(-1) instead, HSE06 gives 6.2e-16 cm². A value over 1.0e-14 cm² passes what s-wave scattering allows at 300 K, so it only shows that the capture is very fast.", "direct_multiphonon_cross_section_at_300_K_cm²": {"HSE06": 2.7e-13, "DD-r²SCAN": 1.7e-15, "r²SCAN": 5.5e-13}, "its_range_among_the_hybrids_in_decades": 2.2, "in_HSE06": {"coupling_eV_per_u½Å": 0.053, "coupling_taken_at": "Al_Si(0)", "Sommerfeld_factor_at_300_K": 63.0, "coefficient_at_300_K_cm³_per_s": 1.5e-06, "cross_section_cm²": {"150 K": 5e-13, "450 K": 2.1e-13}, "its_activation_energy_near_300_K_eV": -0.02}}, "agreement_between_methods": {"the_level_lies": {"in the gap's lower half": "HSE06, DD-r²SCAN, HISS and r²SCAN"}, "the_lower_barrier_on_the_curves_is": {"the hole's": "HSE06, DD-r²SCAN and r²SCAN"}, "the_electron's_capture_is": {"inverted": "HSE06, DD-r²SCAN, HISS and r²SCAN"}, "the_hole's_capture_is": {"inverted": "HSE06, DD-r²SCAN, HISS and r²SCAN"}, "range_of_λ_among_the_hybrids_as_percent_of_its_mean": 44}, "atoms_in_HSE06": {"orbital_that_takes_the_carrier": "By Löwdin's projections at x = 0.5 and one k-point, which can make like atoms differ, it has 48% on O4 (mostly p), 18% on O3 (mostly p), 9% on O1 (mostly p) and 6% on O6 (mostly p), and 1% on the half of the atoms that is furthest from the defect.", "bonds_and_near_distances_that_change_most_Å_from_0_to_-1": ["O4–Al1 1.845 → 1.731", "Si1–O4 1.674 → 1.569", "Si1–O6 1.595 → 1.630", "O1–Al1 1.691 → 1.726", "O2–Al1 1.693 → 1.727", "O5–Si1 1.594 → 1.628"], "columns": "atom | place at x = 0, in Å from the defect's middle | move to x = 1, in Å | moments at x = 0 and 1, in μB | Bader charges likewise", "nearest_atoms": ["Al1 | 0.00 0.00 0.00 | -0.03 -0.10 -0.08 | 0.01 0.00 | 2.59 2.59", "O1 | -0.57 1.36 -0.83 | -0.07 0.03 0.12 | 0.04 0.00 | -1.65 -1.68", "O2 | 1.60 0.11 0.55 | -0.04 0.02 0.00 | 0.01 0.00 | -1.67 -1.68", "O3 | -1.07 -0.72 1.13 | 0.02 0.04 0.07 | 0.11 0.00 | -1.59 -1.68", "O4 | -0.06 -1.33 -1.28 | 0.04 0.05 -0.07 | 0.68 0.00 | -1.08 -1.68", "Si1 | 0.95 -2.52 -1.89 | -0.04 0.10 -0.01 | 0.02 0.00 | 3.34 3.34", "O5 | 1.85 -3.07 -0.69 | 0.03 0.03 -0.05 | 0.01 0.00 | -1.66 -1.68", "O6 | 1.80 -1.74 -3.00 | 0.09 -0.12 -0.09 | 0.07 0.00 | -1.63 -1.68"]}, "curves_in_HSE06": {"columns": "x | Q in u½Å | the cell's energy in eV above its own minimum, of Al_Si(0) | of Al_Si(-1). Brackets mark a point that the curve leaves out, as one charge's electrons are changing their state there or before it, and a dash one that wasn't obtained.", "points": ["-1.97 | -4.10 | 2.602 | 7.332", "-1.46 | -3.04 | 1.403 | 5.218", "-0.98 | -2.03 | 0.611 | 3.503", "-0.52 | -1.08 | 0.166 | 2.159", "0.00 | 0.00 | 0.000 | 0.986", "0.25 | 0.52 | 0.034 | 0.569", "0.50 | 1.04 | 0.125 | 0.260", "0.75 | 1.56 | 0.257 | 0.067", "1.00 | 2.08 | 0.418 | 0.000", "1.36 | 2.84 | 0.744 | 0.151", "1.72 | 3.58 | (1.282) | 0.613", "2.08 | 4.33 | – | 1.412", "2.45 | 5.09 | – | 2.611"]}, "host_crystal": {"primitive_cell_Å": ["4.9192 0.0000 0.0000", "-2.4596 4.2602 0.0000", "0.0000 0.0000 5.4160"], "supercell_matrix": [[-2, 1, 0], [-2, -3, 0], [2, 1, 2]], "nearest_image_Å": 13, "means_over_directions_in_r²SCAN": {"optical_permittivity": 2.4, "static_permittivity": 4.5, "mean_longitudinal_optical_phonon_meV": 124}, "masses_of_one_band_and_valley_in_HSE06": {"electron": {"density_of_states": 0.49, "harmonic_mean": 0.49}, "hole": {"density_of_states": 4.2, "harmonic_mean": 3.0}}}, "notes_on_the_results": {"notes_with_values_in_HSE06_unless_they_name_another_method": ["In HSE06 the carrier moves to other atoms on the way to the valence band, and the curves follow it. Its first orbital might give a lower barrier.", "In DD-r²SCAN the carrier changes its orbital on the defect between the minima. The curves keep to one orbital, so barriers beyond that change are less sure.", "In HISS the level stops moving along the line before it reaches the valence band. An excited state, which an extended curve may follow, or other motions could still take it there, so this doesn't show that holes are captured slowly.", "In HISS the carrier moves to other atoms on the way to the valence band, and the curves follow it. Its first orbital might still reach the band.", "A level that involves a strongly relaxed state can depend on the cell. "]}, "run_times": ["HSE06 relaxation and search for lower electronic states in our DFT code, 3 runs (144 atoms): 18 to 32 s each on one H200.", "HSE06 in our DFT code: both charges' relaxations, the points of both curves, and the searches for lower electronic states (144 atoms): 125 s on one H100.", "HSE06 relaxation of the perfect supercell, and band edges in the primitive cell, in our DFT code (144 atoms): 15 s on one H200.", "HSE06 electron–phonon couplings with the band edges in our DFT code (144 atoms): 116 s on one H100.", "DD-r²SCAN in our DFT code: both charges' relaxations, the points of both curves, and the searches for lower electronic states (144 atoms): 210 s on one H100.", "DD-r²SCAN relaxation of the perfect supercell, and band edges in the primitive cell, in our DFT code (144 atoms): 14 s on one H200.", "HISS in our DFT code: both charges' relaxations, the points of both curves, and the searches for lower electronic states (144 atoms): 209 s on one H100.", "HISS relaxation of the perfect supercell, and band edges in the primitive cell, in our DFT code (144 atoms): 24 s on one H200.", "r²SCAN in our DFT code: both charges' relaxations, the points of both curves, and the searches for lower electronic states (144 atoms): 458 s on 32 vCPUs (Intel Xeon).", "r²SCAN relaxation of the perfect supercell, and band edges in the primitive cell, in our DFT code (144 atoms): 10 s on 32 vCPUs (AMD EPYC)."]}